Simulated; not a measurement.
{"formula": "LaCu2Zn", "space_group": "Pnma", "property": "relaxed structure and formation energy", "method": {"name": "r²SCAN", "program": "dft", "known_error": "On alloys and other crystals with few anions or none in our tests, it missed measured formation enthalpies by 0.05 eV per atom and volumes by 1.5% on average. Its competing phases and elements may have used any of our builds. Put on one zero, their energies agreed within 0.13 meV per atom in nine of ten, but about one magnetic run in fifty ended in another state."}, "notes": ["A learned potential took the relaxation's first steps, and DFT finished it. No distortion of lower symmetry was looked for, except any that an order of spins or orbitals brings, so the crystal may be unstable against one.", "The hull is built from a list of measured and predicted phases of these elements, in the same method. Most of those were relaxed by a learned potential and then loosely by DFT, which in a few left the potential's cell as it was.", "In our tests the cohesive energies of 22 transition metals missed by 0.4 eV per atom on average, and a compound carries its elements' errors in proportion.", "The states at the Fermi level are averaged over about 0.1 eV.", "A label such as Cu1 counts that element's sites, in the structure's order.", "The formation energy is relative to double hcp La, fcc Cu and hcp Zn."], "values": {"formation_energy_eV_per_atom": -0.231, "energy_above_hull_meV_per_atom": 23, "cohesive_energy_eV_per_atom": 3.53, "band_gap_eV": 0.0, "states_at_fermi_level_per_eV_per_atom": 0.48, "unenhanced_sommerfeld_coefficient_mJ_per_K2_per_mol_of_atoms": 1.13, "density_g_per_cm3": 7.5, "volume_Å3_per_atom": 18.34, "magnetic_order": "none", "dimensions_of_bonding": 3, "is_polar": false, "nearest_neighbours_Å": {"Cu–Cu": 2.54, "Cu–Zn": 2.54, "La–Cu": 2.82}, "neighbours": {"La": "9 Cu at 2.82 to 3.68 Å, 5 Zn (1 at 3.16 and 4 at 3.25 Å) and 2 La at 3.74 Å", "Cu1": "5 Cu (3 at 2.54 and 2 at 3.03 Å), 2 Zn at 2.63 and 3.14 Å and 5 La (1 at 3.03, 2 at 3.10 and 2 at 3.32 Å)", "Cu2": "3 Cu at 2.54 Å, 3 Zn (1 at 2.54 and 2 at 2.61 Å) and 3 La (1 at 2.82 and 2 at 3.00 Å)", "Zn": "5 Cu (4 at 2.54 to 2.63 and 1 at 3.14 Å), 2 Zn at 2.97 Å and 5 La (1 at 3.16 and 4 at 3.25 Å)"}, "lowest_mixture_of_other_formulas": [{"formula": "LaCu2", "space_group": "P6/mmm", "share_of_atoms": 0.5, "formation_energy_eV_per_atom": -0.195, "structure_is_from": "the Materials Project"}, {"formula": "LaCu2Zn3", "space_group": "P6/mmm", "share_of_atoms": 0.5, "formation_energy_eV_per_atom": -0.313, "structure_is_by_analogy": true}], "energy_above_that_mixture_meV_per_atom": 23}, "structure": {"cell": {"a": 7.032, "b": 4.222, "c": 9.883}, "sites": [["La", "4c", 0.2304, 0.25, 0.1855], ["Cu", "4c", 0.0679, 0.25, 0.9015], ["Cu", "4c", 0.2557, 0.25, 0.4702], ["Zn", "4c", 0.4413, 0.25, 0.9032]], "relaxed_in": "r²SCAN", "before_relaxation": {"source": "a calculated one from the Alexandria database", "space_group": "Pnma", "cell": {"a": 7.01, "b": 4.345, "c": 9.819}, "sites": [["La", "4c", 0.2241, 0.25, 0.1777], ["Cu", "4c", 0.0742, 0.25, 0.8829], ["Cu", "4c", 0.2615, 0.25, 0.4668], ["Zn", "4c", 0.4457, 0.25, 0.8955]]}}, "notes_on_the_results": {"notes": ["Another structure of this formula, one built by analogy with a form of LaMgCu₂, in space group P6_3/mmc, lies 6 meV per atom below the crystal. That structure has a formation energy of −0.237 eV per atom and 19.3 Å³ per atom, and is listed with 8 atoms in its primitive cell. On its own mesh of k-points, that structure's gap is zero in r²SCAN.", "No lower state came from starting with parallel or opposed spins."]}, "run_times": {"relaxation_and_ground_state": ["The learned potential PET-MAD, first guess at the structure, which DFT may not use (16 atoms): 11 s on 4 vCPUs (Intel Xeon).", "r²SCAN single point, 4 runs (16 atoms): from 35 s (144 k-points, light settings) to 41 s (36 k-points, spin-polarised) on 4 vCPUs (Intel Xeon), summing to 2.5 min.", "r²SCAN single point, 9 runs: from 14 s (16 atoms, 120 k-points, spin-polarised, light settings) to 82 s (32 atoms, 72 k-points, spin-polarised, light settings) on 16 vCPUs, summing to 5.2 min.", "r²SCAN relaxation, 2 runs (16 atoms): 26 s (144 k-points, 6 steps) and 49 s (320 k-points, 4 steps) on 16 vCPUs (Intel Xeon).", "r²SCAN single point with band energies (16 atoms, 168 k-points, bands at 162 k-points): 45 s on 16 vCPUs (Intel Xeon).", "Together these used 2.1 vCPU-hours."]}}